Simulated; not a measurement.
{"formula": "La3PtIn3Ge2", "space_group": "P-62m", "property": "electric field gradients and quadrupole couplings", "method": {"name": "r²SCAN", "program": "dft", "known_error": "These runs use's own PAW data, which differ from the ground state's."}, "notes": ["The gradients are for atoms at rest. Vzz is the tensor's principal value of largest size. A coupling is the size of eQVzz/h, for the isotope's tabulated quadrupole moment Q (Stone, IAEA, INDC(NDS)-0833, 2021).", "Spin–orbit coupling is left out, which can move the gradients at and beside Pt and In. In our tests it moved some heavy elements' by next to nothing, and Bi's in Bi₂Se₃ by over half.", "We haven't compared a gradient at Pt with measurement, so the known error doesn't cover it."], "caution": "Some of these results are doubtful; see the notes after them.", "structure": {"cell": {"a": 7.587, "c": 4.502}, "sites": [["La", "3f", 0.4079, 0, 0], ["Pt", "1a", 0, 0, 0], ["In", "3g", 0.7634, 0, 0.5], ["Ge", "2d", "1/3", "2/3", 0.5]], "relaxed_in": "r²SCAN", "starting_structure": "a calculated one from the Alexandria database"}, "values": {"sites": {"La": {"Vzz_1e21_V_per_m2": -2.55, "asymmetry": 0.78, "isotope": "139La", "quadrupole_coupling_size_MHz": 12.7, "highest_NQR_line_MHz": 2.55}, "Pt": {"Vzz_1e21_V_per_m2": -0.01}, "In": {"Vzz_1e21_V_per_m2": -10.7, "asymmetry": 0.01, "isotope": "115In", "quadrupole_coupling_size_MHz": 199, "highest_NQR_line_MHz": 33.2}, "Ge": {"Vzz_1e21_V_per_m2": -14.3, "asymmetry": 0.0, "isotope": "73Ge", "quadrupole_coupling_size_MHz": 67.8, "highest_NQR_line_MHz": 11.3}}}, "ground_state": {"method": "r²SCAN", "program": "dft", "energy_above_hull_meV_per_atom": 0, "magnetic_order": "none"}, "notes_on_the_results": {"notes": ["At Pt, a coarser mesh of k-points changes the gradient by 454%.", "By Löwdin's projections in the DFT code, Pt's d orbitals hold 8.97 electrons, and dxy + dx²−y² − (dxz + dyz)/2 − dz² is +0.06, with z along the axis of Vzz. These counts move charge from anions to cations, so they compare only between sites with like neighbours, and to about 0.03 electron. A positive imbalance makes Vzz more positive, but uneven p orbitals, which aren't counted, often outweigh it.", "The gradient at Pt is what is left of large parts that cancel.", "At La, In and Ge, a coarser mesh of k-points may change the gradient by up to a quarter, or by 0.04 × 10²¹ V/m² where it is small.", "At Pt the asymmetry comes out as 0.00, with Vzz along c. Only Vzz is given as a value, and it shows only that the gradient is near zero, since in a metal so small a one may be mostly the k-mesh's noise."]}, "run_times": {"this_property": ["r²SCAN single point with electric field gradients (9 atoms, 2,178 k-points): 2.5 min on 4 vCPUs (Intel Xeon).", "r²SCAN single point with electric field gradients on a coarser k-mesh as a check (9 atoms, 1,134 k-points): 57 s on 4 vCPUs (Intel Xeon).", "r²SCAN single point (9 atoms, 539 k-points): 44 s on 4 vCPUs (AMD EPYC).", "Together these used 17 vCPU-minutes."]}}